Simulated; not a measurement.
{"formula": "Zn2TeSe", "space_group": "P3m1", "property": "band gap under pressure", "method": {"name": "r²SCAN+rVV10, from cells of slightly less and more volume with the shape and atoms relaxed, at 0 K", "program": "dft", "known_error": "In our tests of r²SCAN on nine mostly stiff crystals without moments, the gap's dE/d ln V was on average 1.0 eV from the measured one and its dE/dP 7 meV per GPa, though a soft crystal's error per GPa can be many times that."}, "notes": ["The slopes leave out spin–orbit coupling, which can change them.", "The remaining notes are on the crystal's structure and ground state.", "Without spin–orbit coupling, a narrow gap in r²SCAN+rVV10 of a compound of Sb, Te, Hg or Tl can be too wide as well as too narrow.", "With spin–orbit coupling a gap in r²SCAN+rVV10 is usually too narrow, so it needn't be nearer the real one than the gap without."], "caution": "The crystal's structure or ground state is in some doubt; see the notes after the results.", "values": {"gap_slope_with_pressure_meV_per_GPa": 34.0, "gap_slope_with_log_volume_eV": -1.98, "least_direct_gap_slope_with_log_volume_eV": -1.98, "hydrostatic_bulk_modulus_GPa": 58.3}, "measured": ["Measured on ZnSe0.5Te0.5 (alloy, F-43m): pressure slope of the gap 76 meV/GPa."], "structure": {"cell": {"a": 4.139, "c": 6.809}, "sites": [["Zn", "1a", 0, 0, 0], ["Zn", "1b", "1/3", "2/3", 0.4679], ["Te", "1a", 0, 0, 0.613], ["Se", "1b", "1/3", "2/3", 0.1092]], "relaxed_in": "r²SCAN+rVV10", "starting_structure": "a calculated one from the Alexandria database"}, "ground_state": {"method": "r²SCAN+rVV10", "program": "dft", "energy_above_hull_meV_per_atom": 36, "band_gap_eV": 1.0, "band_gap_with_spin_orbit_eV": 0.74, "magnetic_order": "none"}, "notes_on_the_results": {"notes": ["With 2% less and more volume (steps of 0.02 in ln V), and the shape and atoms relaxed, the pressure changes by +1.22 and −1.11 GPa, which is a bulk modulus of 58.3 GPa. Each 1% of volume changes a by 0.35% and c by 0.30%.", "The r²SCAN+rVV10 gap changes by +39 meV when squeezed and by −41 meV when stretched, so dE/d ln V is −1.98 eV and dE/dP is 34.0 meV per GPa.", "The gap stays direct, so the least direct gap has nearly the same slope.", "The remaining notes are on the crystal's structure and ground state.", "Another structure of this formula, one from Alexandria in space group I-42d, lies 22 meV per atom below the crystal."]}, "run_times": {"this_property": ["r²SCAN+rVV10 relaxation in a fixed cell, 5 runs (4 atoms, 450 k-points): from 10 s (1 step) to 21 s (4 steps) on 4 vCPUs (AMD EPYC), summing to 73 s.", "r²SCAN+rVV10 single point with band energies, 3 runs (4 atoms, bands at 46 k-points): from 8 s (144 k-points) to 9 s (288 k-points) on 4 vCPUs (AMD EPYC), summing to 26 s.", "Together these used 6.6 vCPU-minutes."]}}